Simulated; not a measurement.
{"formula": "Mg8Rh2In", "space_group": "C2/m", "property": "plasma frequency and Fermi velocity", "method": {"name": "r²SCAN", "program": "The DFT code and BoltzTraP2 26.3.1", "known_error": "In our tests on 28 metals, its plasma frequencies missed the measured ones by 13% in the median and were mostly too high, most of all in the magnets Fe and FeSn, at 1.7 and 2.6 times the measured."}, "notes": ["BoltzTraP2 interpolated the bands from 2049 irreducible k-points. The sums over the Fermi surface are at 300 K, without spin–orbit coupling. The plasma frequency is Drude's, unscreened. All electrons are taken to have one mean free path λ, which isn't calculated. Correlations that make electrons heavier are left out."], "structure": {"cell": {"a": 8.14, "b": 11.735, "c": 4.85, "beta": 101.23}, "sites": [["Mg", "4g", 0, 0.256, 0], ["Mg", "4i", 0.3712, 0, 0.1768], ["Mg", "8j", 0.1876, 0.1367, 0.5681], ["Rh", "4h", 0, 0.3296, 0.5], ["In", "2a", 0, 0, 0]], "relaxed_in": "r²SCAN", "starting_structure": "a calculated one from the Alexandria database"}, "values": {"plasma_frequency_eV": 4.63, "rms_fermi_velocity_1e5_m_per_s": 7.56, "resistivity_times_mean_free_path_1e-16_ohm_m2": 18.1, "lowest_plasma_frequency_eV": 4.15, "highest_plasma_frequency_eV": 5.02, "resistivity_times_mean_free_path_along_best_axis_1e-16_ohm_m2": 16.1, "resistivity_times_mean_free_path_along_worst_axis_1e-16_ohm_m2": 21.8}, "ground_state": {"method": "r²SCAN", "program": "dft", "energy_above_hull_meV_per_atom": 89, "magnetic_order": "none"}, "notes_on_the_results": {"notes": ["The plasma frequency is 5.02 eV at 21° from c, 4.68 along b and 4.15 along [101], with a root mean square of 4.63. On their own k-mesh, these sums have 0.30 states per eV and atom at the Fermi level.", "The resistivity times λ is 16.1 × 10⁻¹⁶ Ω m² at 19° from c, 17.2 along b and 21.8 at 19° from the normal to the bc plane, with a harmonic mean of 18.1."]}, "run_times": {"this_property": ["r²SCAN single point with band energies, 8 runs (11 atoms, 200 k-points): from 10 s (bands at 275 k-points) to 25 s (bands at 1,025 k-points) on 16 vCPUs (AMD EPYC), summing to 2.2 min.", "BoltzTraP2, band interpolation and Boltzmann transport, 4 runs (11 atoms, 6 bands): from 5 s (103 irreducible k-points) to 20 s (2,049 irreducible k-points) on 4 vCPUs (Intel Xeon), summing to 42 s.", "Together these used 38 vCPU-minutes."]}}